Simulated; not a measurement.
{"formula": "MgInGaS4", "space_group": "Imma", "property": "electric field gradients and quadrupole couplings", "method": {"name": "r²SCAN", "program": "dft", "known_error": "In our tests on 74 crystals, 83 quadrupole couplings of various elements lay typically 10% from the measured ones, and within 25% four times in five, though small ones can be far off."}, "notes": ["The gradients are for atoms at rest. Vzz is the tensor's principal value of largest size. A coupling is the size of eQVzz/h, for the isotope's tabulated quadrupole moment Q (Stone, IAEA, INDC(NDS)-0833, 2021). A site's number counts its element's sites in the structure's order.", "Spin–orbit coupling is left out, which can move the gradients at and beside In. In our tests it moved some heavy elements' by next to nothing, and Bi's in Bi₂Se₃ by over half.", "The remaining notes are on the crystal's structure and ground state.", "The gap in r²SCAN is typically 20 to 30% too narrow, by our tests."], "caution": "Some of these results are doubtful; see the notes after them.", "structure": {"cell": {"a": 7.375, "b": 7.459, "c": 10.457}, "sites": [["Mg", "4c", 0.25, 0.25, 0.25], ["In", "4a", 0, 0, 0], ["Ga", "4e", 0, 0.25, 0.6342], ["S", "8h", 0, 0.0101, 0.2484], ["S", "8i", 0.2492, 0.25, 0.0039]], "relaxed_in": "r²SCAN", "starting_structure": "a calculated one from the Alexandria database"}, "values": {"sites": {"Mg": {"Vzz_1e21_V_per_m2": 0.37, "asymmetry": 0.3, "isotope": "25Mg", "quadrupole_coupling_size_MHz": 1.8, "highest_NQR_line_MHz": 0.529}, "In": {"Vzz_1e21_V_per_m2": -2.17, "asymmetry": 0.65, "isotope": "115In", "quadrupole_coupling_size_MHz": 40.6, "highest_NQR_line_MHz": 6.52}, "Ga": {"Vzz_1e21_V_per_m2": -2.5, "asymmetry": 0.85, "Vzz_axis": "along b", "isotope": "69Ga", "quadrupole_coupling_size_MHz": 10.3, "highest_NQR_line_MHz": 5.75}, "S1": {"Vzz_1e21_V_per_m2": 11.9, "asymmetry": 0.57, "isotope": "33S", "quadrupole_coupling_size_MHz": 19.9, "highest_NQR_line_MHz": 10.5}, "S2": {"Vzz_1e21_V_per_m2": 10.0, "asymmetry": 0.59, "isotope": "33S", "quadrupole_coupling_size_MHz": 16.8, "highest_NQR_line_MHz": 8.87}}}, "ground_state": {"method": "r²SCAN", "program": "dft", "energy_above_hull_meV_per_atom": 36, "magnetic_order": "none"}, "notes_on_the_results": {"notes": ["By Löwdin's projections, Ga's p orbital along the axis of Vzz holds 0.55 electrons, and the two across it 0.53 each on average. These counts move charge from anions to cations, so they compare only between sites with like neighbours, and to about 0.03 electron. In our tests an imbalance of under 0.2 electron followed the gradient poorly.", "Where the asymmetry is near 1, Vzz's sign and axis say little."]}, "run_times": {"this_property": ["r²SCAN single point with electric field gradients (14 atoms, 5×5×5 k-mesh): 7 s on 4 vCPUs (AMD EPYC).", "r²SCAN single point (14 atoms, 5×5×5 k-mesh): 9 s on 4 vCPUs (AMD EPYC).", "Together these used 64 vCPU-seconds."]}}